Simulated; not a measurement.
{"formula": "HfZr5Ti2", "space_group": "Immm", "property": "optical response and colour of a metal", "method": {"name": "r²SCAN", "program": "dft", "known_error": "In our tests on 21 metals, its reflectance near 633 nm missed the measured one by 4 percentage points in the median, but by 19 to 28 in copper, TiN and AuAl₂, and in an earlier test by 38 in VN."}, "notes": ["The spectrum is that of independent particles, without local fields or spin–orbit coupling. The free electrons' damping isn't calculated, but taken as 0.1 eV. The transitions between bands are smeared by 0.1 eV, and their lifetimes, which would smooth peaks and dips, are left out.", "A reflectance is a flat surface's at normal incidence, and the colour is that of its mirror reflection in daylight. They and ε are means over polarisations. The film is free-standing and has that mean ε, and the sunlight is AM1.5G. The sphere is far smaller than the wavelength, and a value for a range is a mean over photon energy.", "The lowest plasmon is taken as the first energy at which ε₁ rises through zero with an ε₂ under 2, or under 5 if that zero is sharp. The strongest peak of energy loss can lie far higher. Over 8 eV ε₁ often grazes zero, so the plasmon can be many eV wide, and another zero could have counted. Its energy hasn't been tested against measurement."], "values": {"unscreened_plasma_energy_of_free_electrons_eV": 2.77, "least_unscreened_plasma_energy_over_polarisations_eV": 2.41, "polarisation_of_plasmon_and_onset": "along b", "lowest_plasmon_eV": 16.37, "interband_onset_eV": null, "reflectance_percent": {"450 nm": 57, "550 nm": 58, "633 nm": 60, "650 nm": 61}, "permittivity_at_633_nm": {"ε1": -4.2, "ε2": 25}, "interband_ε2": {"0.5 eV": 93, "0.75 eV": 65, "1 eV": 46, "1.25 eV": 37, "1.5 eV": 33, "2 eV": 24, "3 eV": 16, "5 eV": 7.2}, "plasmonic_quality_−ε1/ε2_at_633_nm": 0.17, "colour_CIELAB": {"L*": 81, "a*": 1, "b*": 2, "C*": 2}, "sunlight_absorbed_by_an_opaque_piece_percent": 38, "daylight_through_a_10_nm_film_percent": 20, "width_of_hyperbolic_range_eV": 0.0, "absorption_of_a_small_sphere_in_water_um2_per_um3": {"400 to 700 nm": 13, "700 to 1350 nm": 4.0}, "mean_interband_ε2_from_800_to_2500_nm": 52}, "structure": {"cell": {"a": 3.106, "b": 9.695, "c": 11.578}, "sites": [["Hf", "2a", 0, 0, 0], ["Zr", "2d", 0.5, 0, 0.5], ["Zr", "8l", 0, 0.2391, 0.3698], ["Ti", "4j", 0.5, 0, 0.2423]], "relaxed_in": "r²SCAN", "starting_structure": "a calculated one from the Alexandria database"}, "ground_state": {"method": "r²SCAN", "program": "dft", "energy_above_hull_meV_per_atom": 76, "magnetic_order": "none"}, "notes_on_the_results": {"notes": ["The free electrons' plasma energy is 2.77 eV (2.9 along a, 2.9 along b and 2.4 along c). The plasmon is given for light polarised along b, where the crystal conducts best. With the transitions between bands, the lowest plasmon lies at 16.37 eV, where that polarisation's ε₁ rises through zero and ε₂, with the free electrons' part, is 0.46.", "For light polarised along b, the ε₂ of the transitions between bands is already over 1 at 0.3 eV, the lowest energy that is looked at, so no onset is given. A clear window, in which it stays under 1 just above the plasmon, is looked for only where the plasmon lies under 5 eV.", "At 633 nm, by axis, ε is 0.91 + 22i along a, −6.2 + 29i along b and −7.3 + 24i along c. Depending on the polarisation, it reflects 55% along a, 63% along b and 63% along c, a contrast of 9 points by the unrounded values.", "The absorption of a small sphere of it in water has no strong, clear peak between 0.5 and 5 eV, but rises to 75 μm² per μm³ by 5 eV. The sphere's plasmon needs ε₁ near −3.5 and a small ε₂.", "From 0.88 eV to 1.70 eV, ε₁ is negative for one polarisation and positive for another, and that is the widest of several such stretches. But to count as hyperbolic it has to be larger in size than ε₂ in both, and no such range is 0.05 eV wide. Within that stretch it comes nearest at 1.10 eV, where ε is 6.1 + 32i along a, −12 + 41i along b and −9.4 + 49i along c."]}, "run_times": {"this_property": ["r²SCAN single point with independent-particle optics (8 atoms, 375 k-points, 147 bands, k·p interpolation between the k-points): 1.8 min on 4 vCPUs (AMD EPYC)."]}}